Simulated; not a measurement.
{"formula": "K4Y3NpS8", "space_group": "R-3m", "property": "band gap", "method": {"name": "HSE06, without phonons or spin–orbit coupling", "program": "dft", "known_error": "We have no test on such magnets, and in our tests on four magnetic dioxides of actinides HSE06 missed the measured gap by 0.3 eV on average."}, "notes": ["Whether the gap is direct is left open, since the calculated cell is nearly 4 copies of a smaller one, whose bands it folds together.", "Spin–orbit coupling, which is left out, splits a partly filled f shell, and may change this gap markedly.", "The remaining notes are on the crystal's structure and ground state.", "A partly filled 5f shell has several states in r²SCAN, and a calculation can end in one that is up to 0.1 eV per atom above the lowest, with another gap and another ranking of the magnetic orders.", "The ground state's moments on neptunium are the spins alone, without the orbital moments that spin–orbit coupling brings. The real moments on neptunium, and their order, may be quite different, or they may vanish.", "r²SCAN puts the filled 5f levels of neptunium too high and the empty ones too low, so the real gap may be much wider than r²SCAN's.", "r²SCAN+rVV10 can choose the wrong magnetic order, or give one to a crystal that really has none."], "caution": "Some of these results are doubtful; see the notes after them.", "structure": {"cell": {"a": 8.116, "c": 21.784}, "sites": [["K", "3a", 0, 0, 0], ["K", "9e", 0.5, 0, 0], ["Y", "9d", 0.5, 0, 0.5], ["Np", "3b", 0, 0, 0.5], ["S", "6c", 0, 0, 0.2347], ["S", "18h", 0.1638, 0.8362, 0.0982]], "relaxed_in": "r²SCAN+rVV10", "starting_structure": "a calculated one from the Alexandria database"}, "values": {"band_gap_eV": 1.87, "gap_type": null, "least_direct_gap_eV": null, "band_gap_with_spin_orbit_eV": null}, "ground_state": {"method": "r²SCAN+rVV10", "program": "dft", "energy_above_hull_meV_per_atom": 2, "band_gap_eV": 0.93, "band_gap_with_spin_orbit_eV": 0.7, "magnetic_order": "ferromagnetic", "kind_of_order_is_decided_in_this_method": false}, "notes_on_the_results": {"notes": ["HSE06's state is the lower of two that were found with the d or f orbitals filled differently, by 50 meV per atom.", "HSE06 with spin–orbit coupling isn't set up here for magnets. The change that the coupling makes in r²SCAN+rVV10 would leave a gap of 1.64 eV, but what it does to this partly filled shell there needn't hold in HSE06.", "The remaining notes are on the crystal's structure and ground state.", "The magnetic order is undecided, since the lowest states are too close to rank with confidence.", "The gap depends on the order: in r²SCAN+rVV10 and on the same k-points, another state, with opposed spins and no net moment, has a gap that is 0.09 eV wider."]}, "run_times": {"this_property": ["HSE06 single point with band energies, 2 runs (16 atoms, 16 k-points, bands at 2 k-points, spin-polarised): 2.4 to 2.5 min each on 16 vCPUs (Intel Xeon).", "PBEsol+U single point, 3 runs (16 atoms, 9 k-points, spin-polarised): 14 to 79 s each on 4 vCPUs (Intel Xeon), summing to 2.0 min.", "PBEsol+U search for the lowest filling of the orbitals (16 atoms, 9 k-points, spin-polarised, light settings): 15 s on 4 vCPUs (Intel Xeon).", "Together these used 86 vCPU-minutes."]}}